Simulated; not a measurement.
{"formula": "FrAm2Cl8", "space_group": "C2/m", "property": "orbital make-up of the electronic states", "method": {"name": "r²SCAN+rVV10, with Löwdin's projections of the states", "program": "our DFT code", "known_error": "In our tests on 61 crystals, our DFT code and VASP agreed within 0.05 eV on a centre and 1 point on a share nine times in ten, but another choice of orbitals often changes a share by 10 to 60% of itself, and typically moves a centre by 0.1 eV, or by 0.3 for an early metal's d and 0.7 for a metal's p."}, "notes": ["Our DFT code projects the states on free atoms' orbitals, made orthogonal by Löwdin's method, and our own script averages over energy, so counts and shares are approximate.", "A shell's centre is the mean energy of the middle 80% of its filled states, over all its element's atoms, and its marks are the means around their 10% and 90% points. Its count includes its share of the bonds, so a formally empty shell has one too.", "Energies are from the Fermi level, and states are counted down to −12 eV, or −17 for Am 6d and Cl 3p. A shell may have gaps between its marks, so its centre is a mean and needn't be a level. Weight in a distant band can pull a mark far out, and the centre too.", "In reality the 5f states of Am are much changed by spin–orbit coupling and by correlation, which are left out, so their figures are only a rough guide.", "Densities of states are of both spins, and are converged to about 5%, except beside narrow peaks and in dips. Those at the Fermi level are averaged over about 0.1 eV, so beside a steep edge they take in its tail.", "The empty d shell of Fr isn't projected on, though those of Ca, Sr and Ba are. So the other atoms' figures take in part of that weight, and can read up to about a fifth higher than they would beside one of those three.", "The rest of the states lies in shells that aren't named, such as most elements' outer s, or in no orbital, as between the atoms. Most metals' empty p shells aren't projected on, so their neighbours' counts and shares take in part of that weight.", "The d shell of Am is wide enough to take in part of the neighbours' states, so its weight in the filled states and at the Fermi level can be too high.", "The remaining notes are on the crystal's structure and ground state.", "Nearly all the compounds of Am and Fr from which the hull is built are copies of like elements' compounds, so a missing competing phase is likelier than usual.", "A partly filled 5f shell has several states in r²SCAN, and a calculation can end in one that is up to 0.1 eV per atom above the lowest, with another gap and another ranking of the magnetic orders. In our tests against measurement, r²SCAN bound trivalent americium too weakly, by about 0.8 eV for each Am atom, and tetravalent by 0.4. So it can make americium divalent where it really isn't.", "The ground state's moments on americium are the spins alone, without the orbital moments that spin–orbit coupling brings. In trivalent americium, the usual kind, the orbital moment cancels the spin, so americium may really have no moment.", "r²SCAN+rVV10 can give a metal moments that are too large, or that the real one lacks, and can choose the wrong order."], "caution": "The crystal's structure or ground state is in some doubt; see the notes after the results.", "structure": {"cell": {"a": 8.492, "b": 13.056, "c": 5.4, "beta": 98.71}, "sites": [["Fr", "2a", 0, 0, 0], ["Am", "4h", 0, 0.3234, 0.5], ["Cl", "4g", 0, 0.2689, 0], ["Cl", "4i", 0.4106, 0, 0.2259], ["Cl", "8j", 0.1909, 0.1401, 0.565]], "relaxed_in": "r²SCAN+rVV10", "starting_structure": "a guess, made by putting other elements into another crystal's structure, with its cell estimated from like compounds, by learned potentials and a fit to DFT's volumes"}, "values": {"filled_shells": {"Am 6d": {"electrons_per_atom": 1.9, "centre_eV": null, "lower_mark_eV": null, "upper_mark_eV": -1.7}, "Am 5f": {"electrons_per_atom": 6.1, "centre_eV": -0.94, "lower_mark_eV": -2.1, "upper_mark_eV": -0.2}, "Cl 3p": {"electrons_per_atom": 5.3, "centre_eV": -2.04, "lower_mark_eV": -3.5, "upper_mark_eV": -0.8}}, "states_at_the_fermi_level_per_eV_per_atom": 0.64, "mean_states_per_eV_per_atom_in_ranges_from_the_fermi_level": {"−1.5 to 0 eV": 1.59, "−0.3 to 0 eV": 0.89, "0 to 0.3 eV": 0.3, "0 to 1.5 eV": 0.18}, "shares_at_the_fermi_level_percent": {"Am 5f": 62, "Cl 3p": 36, "the rest": 2}, "states_at_the_fermi_level_per_eV_per_atom_of_its_element": {"Am 6d": 0.017, "Am 5f": 2.17, "Cl 3p": 0.32}}, "ground_state": {"method": "r²SCAN+rVV10", "program": "our DFT code", "energy_above_hull_meV_per_atom": 20, "magnetic_order": "ferromagnetic"}, "notes_on_the_results": {"notes": ["Part of Am 6d lies far down, among the s bands, which pull its lower mark down to −14.2 eV, and can pull its centre too, which comes out at −5.65 eV, so neither is given as a value.", "Within 1.5 eV of the Fermi level the density of states, per eV and atom and averaged over about 0.1 eV, is highest (2.23) at −1.10 eV. Within 1.5 eV of the Fermi level it is lowest (0.000) at the upper end of that range.", "The remaining notes are on the crystal's structure and ground state.", "The ground state's Fermi level lies about 0.2 eV below a gap of about 0.3 eV, with 1 hole between them for every 11 atoms. r²SCAN puts the filled 5f levels of americium too high and the empty ones too low, which can close a gap, and then makes its magnetic order unreliable. Such salts are usually insulators, so the real crystal may well have a gap.", "Spin–orbit coupling takes the ground state's density of states at the Fermi level from 0.64 to 0.85 per eV per atom. So large a change may come from a sharp peak, and is then unreliable."]}, "run_times": {"this_property": ["Our DFT code, r²SCAN+rVV10 single point with density of states (11 atoms, 175 k-points, 1,200-point k-mesh for the density of states, spin-polarised): 3.2 min on 16 vCPUs (Intel Xeon)."]}}